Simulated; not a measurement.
{"formula": "Ag2HgSnSeS3", "space_group": "Cm", "property": "Raman spectrum", "method": {"name": "harmonic modes at Γ, from force constants by displacements in r²SCAN+rVV10, and Born charges and Raman tensors by perturbation theory in r²SCAN, with Placzek's formula for a powder's areas at 532 nm and 300 K, off resonance", "program": "The DFT code, with our own scripts for the modes, their symmetries and their areas", "known_error": "In our tests on 40 insulators, half of 110 measured Raman lines were met within 1.4%, and nine in ten within 7%."}, "notes": ["Strongest means of largest area. Widths aren't calculated, and a narrow line may stand taller.", "Stability away from Γ wasn't calculated.", "The values leave out spin–orbit coupling.", "The remaining notes are on the crystal's structure and ground state.", "The ground state's two gaps alone don't show whether spin–orbit coupling has inverted the bands.", "r²SCAN+rVV10 puts Cu's and Ag's filled d levels too high, so such a compound's gap is typically 0.6 to 1.1 eV too narrow, and can close."], "caution": "Some of these results are doubtful; see the notes after them.", "values": {"lines_allowed_by_symmetry": 21, "strongest_line_cm-1": null, "strongest_line_percent_of_area": null, "strongest_line_efficiency_1e-9_per_cm_per_sr": null, "total_efficiency_1e-9_per_cm_per_sr": null, "lines": [{"frequency_cm-1": 14, "symmetry": "A″", "area_percent_of_strongest": null, "kinetic_energy_and_motion": "Ag 42%, Hg 42%"}, {"frequency_cm-1": 22, "symmetry": "A′", "area_percent_of_strongest": null, "kinetic_energy_and_motion": "Ag 47%, Hg 40%"}, {"frequency_cm-1": 37, "symmetry": "A″", "area_percent_of_strongest": null, "kinetic_energy_and_motion": "Ag 83%"}, {"frequency_cm-1": 39, "symmetry": "A′", "area_percent_of_strongest": null, "kinetic_energy_and_motion": "Hg 57%, Sn 26%"}, {"frequency_cm-1": 53, "symmetry": "A′", "area_percent_of_strongest": null, "kinetic_energy_and_motion": "Ag 73%, Sn 17%"}, {"frequency_cm-1": 57, "symmetry": "A″", "area_percent_of_strongest": null, "kinetic_energy_and_motion": "Ag 66%, Sn 23%"}, {"frequency_cm-1": 98, "symmetry": "A′", "area_percent_of_strongest": null, "kinetic_energy_and_motion": "Ag 39%, Sn 24%, Hg 19%"}, {"frequency_cm-1": 106, "symmetry": "A″", "area_percent_of_strongest": null, "kinetic_energy_and_motion": "Ag 41%, Sn 23%, Hg 20%"}, {"frequency_cm-1": 118, "symmetry": "A′", "area_percent_of_strongest": null, "kinetic_energy_and_motion": "Ag 53%, Sn 23%"}, {"frequency_cm-1": 143, "symmetry": "A″", "area_percent_of_strongest": null, "kinetic_energy_and_motion": "Se 66%, Ag 19%"}, {"frequency_cm-1": 164, "symmetry": "A′", "area_percent_of_strongest": null, "kinetic_energy_and_motion": "Se 75%"}, {"frequency_cm-1": 209, "symmetry": "A′", "area_percent_of_strongest": null, "kinetic_energy_and_motion": "S 55%, Sn 20%; stretches Ag–S"}, {"frequency_cm-1": 209, "symmetry": "A″", "area_percent_of_strongest": null, "kinetic_energy_and_motion": "S 87%; stretches Ag–S"}, {"frequency_cm-1": 221, "symmetry": "A′", "area_percent_of_strongest": null, "kinetic_energy_and_motion": "Se 50%, S 31%, Sn 15%"}, {"frequency_cm-1": 233, "symmetry": "A″", "area_percent_of_strongest": null, "kinetic_energy_and_motion": "S 91%; stretches Ag–S"}, {"frequency_cm-1": 236, "symmetry": "A′", "area_percent_of_strongest": null, "kinetic_energy_and_motion": "S 86%; stretches Ag–S"}, {"frequency_cm-1": 257, "symmetry": "A′", "area_percent_of_strongest": null, "kinetic_energy_and_motion": "S 97%"}, {"frequency_cm-1": 261, "symmetry": "A″", "area_percent_of_strongest": null, "kinetic_energy_and_motion": "S 90%; stretches Ag–S"}, {"frequency_cm-1": 319, "symmetry": "A″", "area_percent_of_strongest": null, "kinetic_energy_and_motion": "S 81%, Sn 18%; stretches Sn–S"}, {"frequency_cm-1": 322, "symmetry": "A′", "area_percent_of_strongest": null, "kinetic_energy_and_motion": "S 94%; stretches Sn–S"}, {"frequency_cm-1": 338, "symmetry": "A′", "area_percent_of_strongest": null, "kinetic_energy_and_motion": "S 79%, Sn 20%; stretches Sn–S"}], "optical_modes_by_where_symmetry_allows_them": {"Raman and infrared": "12A′ + 9A″"}, "mean_electronic_permittivity": null}, "structure": {"cell": {"a": 8.248, "b": 8.095, "c": 7.247, "beta": 124.25}, "sites": [["Ag", "4b", 0, 0.2255, 0], ["Hg", "2a", 0.467, 0, 0.4842], ["Sn", "2a", 0.9743, 0, 0.4834], ["Se", "2a", 0.3469, 0, 0.7519], ["S", "2a", 0.8492, 0, 0.7147], ["S", "4b", 0.3644, 0.2616, 0.2384]], "relaxed_in": "r²SCAN+rVV10", "starting_structure": "a calculated one from the Open Quantum Materials Database"}, "ground_state": {"method": "r²SCAN+rVV10", "program": "dft", "energy_above_hull_meV_per_atom": 31, "magnetic_order": "none"}, "notes_on_the_results": {"notes": ["In r²SCAN+rVV10 the crystal has almost no gap, so any laser would be in resonance.", "In r²SCAN+rVV10 the least direct gap is only 0.19 eV, which is too small for us to rely on the response to a field.", "In r²SCAN+rVV10 the least direct gap is only 0.19 eV, which is too small for us to rely on a response of third order. So the lines' areas, the permittivity and any longitudinal frequency are unsettled, and nothing that rests on them counts as a value.", "Its lines under 50 cm⁻¹ aren't counted among the strongest, in the shares or in the efficiencies. They lie close to the laser's own line, and their areas go nearly as the inverse square of an unsure frequency. As calculated, and in percent of the strongest line above 50 cm⁻¹, those areas are 47 at 14, 133 at 22, 30 at 37 and 26 at 39 cm⁻¹.", "By the unsettled areas, the line of largest area above 50 cm⁻¹, at 322 cm⁻¹ and of symmetry A′, has an efficiency of 44137 × 10⁻⁹ per cm and steradian, and 25% of the area of all the transverse lines above 50 cm⁻¹. Together, they have 174718 in the same unit.", "With a least direct gap of only 0.19 eV in r²SCAN+rVV10, the Raman strengths are rough, and in our test a gap of 1.2 eV gave ZnO the wrong strongest line. They grow fast as a gap narrows, so any error in the gap shows in them, and a laser of 2.33 eV that is near the real gap, or above it, gives other strengths, by resonance.", "The lowest frequency is too near zero to tell whether the crystal would distort, since for such a vibration a real one under 20 cm⁻¹ can't be told from an imaginary one.", "Polar modes are given at their transverse frequencies, with only the Raman area that is scattered within about 15 cm⁻¹ of those. Their longitudinal and oblique waves scatter at other frequencies, up to 351 cm⁻¹, and are left out of the lines, the total and the shares."]}, "run_times": {"this_property": ["r²SCAN+rVV10 finite-difference Γ-point phonons with their ground state, 2 runs (8 atoms): 3.0 min (200 k-points) and 10 min (800 k-points) on 16 vCPUs (AMD EPYC).", "r²SCAN DFPT permittivity and Born charges with their ground state (8 atoms, 200 k-points, further k-points of its own for the field's response): 3.6 min on 16 vCPUs (AMD EPYC).", "r²SCAN DFPT Raman tensors and χ⁽²⁾ with their ground state (8 atoms, 4×4×4 k-mesh, 384-point k-mesh for the density and further k-points of its own for the field's response): 12 min on 16 vCPUs (AMD EPYC).", "Together these used 7.7 vCPU-hours."]}}